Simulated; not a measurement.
{"formula": "CuAu2", "space_group": "I4/mmm", "property": "relaxed structure and formation energy", "method": {"name": "r²SCAN", "program": "dft", "known_error": "On alloys and other crystals with few anions or none in our tests, it missed measured formation enthalpies by 0.05 eV per atom and volumes by 1.5% on average. Its competing phases and elements may have used any of our builds. Put on one zero, their energies agreed within 0.13 meV per atom in nine of ten, but about one magnetic run in fifty ended in another state."}, "notes": ["The values with spin–orbit coupling rest on a further run, with no atom moved. All the others leave it out.", "The hull is built from a list of measured and predicted phases of these elements, in the same method. Most of those were relaxed by a learned potential and then loosely by DFT, which in a few left the potential's cell as it was.", "In our tests the cohesive energies of 22 transition metals missed by 0.4 eV per atom on average, and a compound carries its elements' errors in proportion.", "The states at the Fermi level are averaged over about 0.1 eV.", "The formation energy is relative to fcc Cu and fcc Au.", "Our list of phases has no other structure of this formula, so none was compared."], "structure": {"cell": {"a": 2.853, "c": 11.478}, "sites": [["Cu", "2a", 0, 0, 0], ["Au", "4e", 0, 0, 0.3457]], "relaxed_in": "r²SCAN", "before_relaxation": {"source": "a calculated one from the Alexandria database", "space_group": "C2/m", "cell": {"a": 10.95, "b": 2.876, "c": 6.445, "beta": 107.02}, "sites": [["Cu", "4i", 0.0078, 0, 0.2698], ["Au", "4i", 0.3375, 0, 0.4063], ["Au", "4i", 0.3541, 0, 0.938]]}}, "values": {"formation_energy_eV_per_atom": -0.047, "energy_above_hull_meV_per_atom": 0, "cohesive_energy_eV_per_atom": 3.63, "band_gap_eV": 0.0, "states_at_fermi_level_per_eV_per_atom": 0.28, "unenhanced_sommerfeld_coefficient_mJ_per_K2_per_mol_of_atoms": 0.65, "density_g_per_cm3": 16.27, "volume_Å3_per_atom": 15.57, "magnetic_order": "none", "formation_energy_with_spin_orbit_eV_per_atom": -0.054, "band_gap_with_spin_orbit_eV": 0.0, "states_at_fermi_level_with_spin_orbit_per_eV_per_atom": 0.28, "dimensions_of_bonding": 3, "is_polar": false, "nearest_neighbours_Å": {"Cu–Au": 2.68}, "neighbours": {"Cu": "8 Au at 2.68 Å and 4 Cu at 2.85 Å [cuboctahedron]", "Au": "4 Cu at 2.68 Å and 8 Au (4 at 2.85 and 4 at 2.98 Å) [cuboctahedron]"}, "lowest_mixture_of_other_formulas": [{"formula": "Cu3Au5", "space_group": "P4/mmm", "share_of_atoms": 0.8, "formation_energy_eV_per_atom": -0.048, "structure_is_from": "Alexandria"}, {"formula": "CuAu5", "space_group": "P4/mmm", "share_of_atoms": 0.2, "formation_energy_eV_per_atom": -0.022, "structure_is_from": "Alexandria"}], "energy_above_that_mixture_meV_per_atom": -5}, "notes_on_the_results": {"notes": ["DFT reaches this structure both by itself and after a learned potential has taken the relaxation's first steps. No distortion of lower symmetry was looked for, except any that an order of spins or orbitals brings, so the crystal may be unstable against one.", "The crystal's relaxation began in space group C2/m with 6 atoms in the primitive cell, and ended within 0.03 Å of the higher symmetry of space group I4/mmm.", "The relaxed crystal is itself among the listed phases, one from Alexandria.", "No lower state came from starting with parallel spins."]}, "run_times": {"relaxation_and_ground_state": ["The learned potential PET-MAD, first guess at the structure, which DFT may not use (6 atoms): 12 s on 4 vCPUs (AMD EPYC).", "r²SCAN single point, 9 runs: from 5 s (3 atoms, 243 k-points, spin-polarised) to 17 s (6 atoms, 405 k-points, spin-polarised, light settings) on 4 vCPUs (AMD EPYC), summing to 85 s.", "r²SCAN relaxation, 6 runs: from 11 s (3 atoms, 4,608 k-points, 6 steps) to 19 s (6 atoms, 972 k-points, 7 steps) on 16 vCPUs (AMD EPYC), summing to 90 s.", "r²SCAN relaxation, 2 runs: 9 s (3 atoms, 800 k-points, 6 steps) and 25 s (6 atoms, 160 k-points, 9 steps) on 4 vCPUs (AMD EPYC).", "r²SCAN single point with band energies (3 atoms, 1,125 k-points, bands at 351 k-points): 9 s on 4 vCPUs (AMD EPYC).", "r²SCAN single point with density of states (3 atoms, 3,087 k-points): 12 s on 4 vCPUs (AMD EPYC).", "r²SCAN+SOC single point with density of states (3 atoms, 3,087 k-points): 12 s on 16 vCPUs (AMD EPYC).", "Together these used 37 vCPU-minutes."]}}